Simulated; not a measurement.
{"formula": "NaBF4", "space_group": "Cmcm", "property": "orbital make-up of the electronic states", "method": {"name": "r²SCAN, with Löwdin's projections of the states", "program": "our DFT code", "known_error": "In our tests on 61 crystals, our DFT code and VASP agreed within 0.05 eV on a centre and 1 point on a share nine times in ten, but another choice of orbitals often changes a share by 10 to 60% of itself, and typically moves a centre by 0.1 eV, or by 0.3 for an early metal's d and 0.7 for a metal's p."}, "notes": ["Our DFT code projects the states on free atoms' orbitals, made orthogonal by Löwdin's method, and our own script averages over energy, so counts and shares are approximate.", "A shell's centre is the mean energy of the middle 80% of its filled states, over all its element's atoms, and its marks are the means around their 10% and 90% points. Its count includes its share of the bonds, so a formally empty shell has one too.", "What a shell has below the lowest energy that is counted, as in the 2s bands of N, O and F, is left out, so its count can be short.", "Energies are from the valence-band top, and states are counted down to −12 eV. A shell may have gaps between its marks, so its centre is a mean and needn't be a level. Weight in a distant band can pull a mark far out, and the centre too.", "The shares of the highest filled and the lowest empty state are means over any states that are degenerate with them. Those within 0.3 eV can differ, since a flatter band nearby can outweigh that state.", "The remaining notes are on the crystal's structure and ground state.", "The gap of a halide in r²SCAN is typically 25 to 35% too narrow, by our tests."], "caution": "Some of these results are doubtful; see the notes after them.", "values": {"filled_shells": {"B 2p": {"electrons_per_atom": 0.8, "centre_eV": -4.13, "lower_mark_eV": -4.4, "upper_mark_eV": -3.3}, "F 2p": {"electrons_per_atom": 5.6, "centre_eV": -1.86, "lower_mark_eV": -4.7, "upper_mark_eV": -0.3}}, "shares_within_0.3_eV_of_the_valence_band_top_percent": {"F 2p": 100}, "shares_within_0.3_eV_of_the_conduction_band_bottom_percent": {"F 2p": 1, "B 2p": 1, "the rest": 98}, "shares_of_the_highest_filled_state_percent": {"F 2p": 100}, "shares_of_the_lowest_empty_state_percent": {"the rest": 100}}, "structure": {"cell": {"a": 6.772, "b": 6.082, "c": 6.77}, "sites": [["Na", "4c", 0, 0.1481, 0.25], ["B", "4c", 0, 0.6515, 0.25], ["F", "8f", 0, 0.213, 0.5824], ["F", "8g", 0.1679, 0.5174, 0.25]], "relaxed_in": "r²SCAN", "starting_structure": "a measured one from the Crystallography Open Database"}, "ground_state": {"method": "r²SCAN", "program": "our DFT code", "energy_above_hull_meV_per_atom": 0, "magnetic_order": "none"}, "notes_on_the_results": {"notes": ["The rest of the states lies in shells that aren't named, such as most elements' outer s, or in no orbital, as between the atoms. At the conduction-band bottom it is so large that the named shells are a poor description. Most metals' empty p shells aren't projected on, so their neighbours' counts and shares take in part of that weight."]}, "run_times": {"this_property": ["Our DFT code, r²SCAN single point with density of states (12 atoms, 144 k-points, 1,152-point k-mesh for the density of states): 7 s on 16 vCPUs (AMD EPYC)."]}}